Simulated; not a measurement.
{"molecule": "SnCl4(OH2)", "what": "The cross section and rate for the ionisation of aquatetrachlorotin by electrons, with its polarisability, in the gas", "formula": "H2Cl4OSn", "ligands": {"OH2": "aqua"}, "about": "Each species is calculated as one molecule in vacuum, in its lowest form found. Molecules are chosen to fill series, and some have never been made.", "series": ["The ions of MCl4(OH2), in the gas", "The ions of SnCl4L (L neutral), in the gas"], "method": {"structure": "The lowest form found of the neutral, a singlet, from starts that the learned potential OrbMol-v2 proposed. It was relaxed in ωB97X-D3(BJ), in PySCF.", "cross_section": "The binary-encounter-Bethe (BEB) model of Kim and Rudd (Phys. Rev. A 50, 3954), a formula with no fitted constant, on the binding and kinetic energies of Hartree–Fock orbitals from PySCF 2.15.1. Those are in def2-TZVP. The level with the largest share (94%) of the orbital that ωB97X-D3(BJ)'s ion lacks is moved to ωB97M-V's vertical ionisation energy, as is any that lies above that, and the others keep Hartree–Fock's energies, which are often too deep. The rates depend strongly on those levels, so they're rougher than the peak. It's the total over all the ions that a collision gives, but leaves out excitation followed by autoionisation. Orbitals of like energies are listed together. Atoms beyond Ne have that basis uncontracted, and SBKJC core potentials, after Huo and Kim (Chem. Phys. Lett. 319, 576). Ionisation from those cores is left out.", "on_G₀W₀'s_levels": "The same sum, on ωB97X-D3(BJ)'s orbitals in that basis, with their binding energies from PySCF's G₀W₀ (density-fitted, by analytic continuation), and with no level moved. Each estimates a band of the photoelectron spectrum, without spin–orbit coupling, though beyond about 20 eV a real band often breaks up into satellites. Levels that DFT puts deeper than 40 eV only keep DFT's energies, and are marked so. A level's make-up is Löwdin's, in the free atoms' orbitals.", "dipole_and_polarisability": "ωB97M-V without its VV10 term, in PySCF, with all electrons in x2c-TZVPPall and diffuse functions. The polarisability is the electronic part alone, from the dipole in small static fields."}, "checks_against_measurements": ["On 13 measured peak cross sections of main-group molecules (etchants, CO2 and halides of Si, Ga, Ge and Sn), BEB on Hartree–Fock's levels is off by a mean of 1.54 Å² (20.6%), and it misses the limits that were set beforehand (20% in values, 50% in their differences, and 85% of those with the right sign). Its mean signed error is -9.8%, and its largest is 3.71 Å². Its differences between related molecules are 38% off, and 10 of the 11 that are clearly not zero have the right sign. On those 13, BEB on G₀W₀'s levels is off by 22.7%, and misses the limits too. On 7 more (alcohols, oxides of nitrogen and C2H2), which are too few to judge, the two are off by 12.5% and 20.6%, or 16.1% and 19.5% with a rough value for SiMe4.", "The rates, and the cross sections away from the peak, aren't checked.", "On 240 measured photoelectron bands up to 20 eV, of 50 small closed-shell molecules with no metal (matched in order), G₀W₀ is off by a mean of 0.24 eV (1.6%) and at most 1.0 eV, which passes the limit of 3% that was set beforehand. On 58 measured first bands of closed shells, many with heavy atoms, G₀W₀ is off by a mean of 0.15 eV (1.3%) and at most 0.5 eV, which passes the limit of 3% that was set beforehand. Radicals' aren't checked.", "On 16 measured polarisabilities (of hydrides, halides, three metallocenes and OsO4), ωB97M-V is off by a mean of 0.31 Å³ (3.6%), which passes the limit of 6% that was set beforehand, as do its trends. It had no case like this one, so this counts as unchecked."], "vertical_ionisation_energy_eV": {"ωB97M-V": 11.38, "PBE0-D3(BJ)": 10.95, "r²SCAN-D4": 10.57, "B2GP-PLYP-D3(BJ)": 11.37, "CCSD(T)": 11.43}, "Hartree–Fock_orbitals_[binding_eV,kinetic_eV,electrons]": [[12.4, 24.1, 4, "moved to the ionisation energy"], [12.9, 23.8, 4], [13.2, 23.5, 6], [13.5, 22.8, 2], [13.9, 30.0, 2], [15.0, 20.6, 4], [16.5, 48.0, 2], [17.7, 41.6, 2], [19.2, 33.6, 2], [21.7, 48.9, 2], [29.4, 14.6, 4], [29.8, 14.5, 2], [30.5, 12.9, 2], [38.9, 71.3, 2], [561.6, 794.4, 2]], "BEB_cross_section_Å²": {"12 eV": 0.138, "15 eV": 1.79, "20 eV": 5.99, "30 eV": 11.7, "50 eV": 16.4, "70 eV": 17.3, "100 eV": 16.7, "200 eV": 13.1, "500 eV": 7.55, "1000 eV": 4.54}, "its_peak": {"eV": 72, "Å²": 17.3}, "BEB_rate_coefficient_for_Maxwellian_electrons_m³_per_s": {"kT = 2 eV": {"value": 2.4e-16, "with_the_methods'_highest_and_lowest_ionisation_energies": [2.3e-16, 3.1e-16]}, "kT = 3 eV": {"value": 2.6e-15, "with_the_methods'_highest_and_lowest_ionisation_energies": [2.5e-15, 3e-15]}, "kT = 5 eV": {"value": 2e-14, "with_the_methods'_highest_and_lowest_ionisation_energies": [2e-14, 2.2e-14]}, "kT = 10 eV": {"value": 1.1e-13, "with_the_methods'_highest_and_lowest_ionisation_energies": [1.1e-13, 1.2e-13]}}, "on_G₀W₀'s_levels": {"G₀W₀_levels_[binding_eV,kinetic_eV,electrons,make-up]": [[11.6, 24.5, 4, "99% Cl 3p"], [12.1, 24.2, 4, "98% Cl 3p"], [12.3, 26.7, 2, "92% Cl 3p"], [12.5, 23.4, 6, "98% Cl 3p"], [13.0, 35.7, 2, "66% Cl 3p, 27% O 2p"], [14.1, 24.2, 2, "75% Cl 3p"], [14.2, 20.3, 2, "81% Cl 3p"], [14.8, 42.2, 2, "56% O 2p, 32% Cl 3p"], [16.3, 47.2, 2, "59% O 2p"], [17.7, 23.0, 2, "39% Cl 3p, 25% Sn 5s"], [20.5, 49.8, 2, "69% O 2p, 27% H 1s"], [24.7, 14.8, 2, "90% Cl 3s"], [25.3, 14.6, 4, "87% Cl 3s"], [25.9, 12.8, 2, "80% Cl 3s"], [34.1, 71.6, 2, "70% O 2s, 25% H 1s"], [525.0, 793.8, 2, "100% O 1s", "DFT's"]], "BEB_cross_section_Å²": {"12 eV": 0.0768, "15 eV": 2.47, "20 eV": 7.16, "30 eV": 13.5, "50 eV": 18.4, "70 eV": 19.2, "100 eV": 18.5, "200 eV": 14.3, "500 eV": 8.2, "1000 eV": 4.92}, "its_peak": {"eV": 70, "Å²": 19.2}, "BEB_rate_coefficient_for_Maxwellian_electrons_m³_per_s": {"kT = 2 eV": 3.1e-16, "kT = 3 eV": 3.2e-15, "kT = 5 eV": 2.4e-14, "kT = 10 eV": 1.3e-13}, "agreement": "Its first level, at 11.61 eV, is 2% above ωB97M-V's vertical ionisation energy without its spin–orbit shift. Its peak is 11% above that on Hartree–Fock's levels, and its rate at kT = 3 eV is 25% above theirs."}, "in_ωB97M-V": {"dipole_moment_D": 4.06, "mean_polarisability_Å³": 15.1}, "atoms_in_ωB97X-D3(BJ)_Å": "Sn 0.000 0.000 0.000; Cl 1.918 -0.578 -1.139; Cl -1.636 -0.649 -1.450; Cl 0.263 -1.277 1.898; Cl 0.327 2.270 0.217; O -1.979 0.664 1.334; H -1.959 0.214 2.187; H -1.944 1.612 1.510", "run_times": ["ωB97X-D3(BJ) relaxations of a neutral species, with its vibrations, and its single points in four functionals and with spin–orbit coupling, and its ions at that structure, its Hartree–Fock orbitals and its dipole in small fields, in PySCF (8 atoms): 779 s on 8 vCPUs (AMD EPYC).", "ωB97X-D3(BJ) single points of a neutral and its cation, with the neutral's Hartree–Fock orbitals and G0W0 levels, in PySCF (8 atoms): 140 s on 4 vCPUs (Intel Xeon)."]}